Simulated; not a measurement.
{"formula": "USe2I2", "space_group": "P-1", "property": "effective masses", "method": {"name": "r²SCAN+rVV10 without spin–orbit coupling or phonons, as the bare bands' conductivity masses, averaged over each edge's carriers at 300 K", "program": "The DFT code and BoltzTraP2 26.3.1"}, "notes": ["A carrier's mass is the harmonic mean over directions.", "The distance to the next band is the least at one k-point, among the states within 0.1 eV of the edge.", "The moments are held in their order, which a real crystal may have lost at 300 K. Another order, even of nearly the same energy, can halve or double a heavy mass.", "Values are capped at 50 mₑ. A heavier mass is only rough, and the interpolation's noise can make it far too light.", "In reality an actinide's 5f bands are much changed by spin–orbit coupling and by correlation, which are left out, so the figures for any edge that is made of them are only a rough guide.", "The remaining notes are on the crystal's structure and ground state.", "A partly filled 5f shell has several states in r²SCAN, and a calculation can end in one that is up to 0.1 eV per atom above the lowest, with another gap and another ranking of the magnetic orders.", "The ground state's moments on uranium are the spins alone, without the orbital moments that spin–orbit coupling brings. The real moments on uranium, and their order, may be quite different, or they may vanish.", "r²SCAN puts the filled 5f levels of uranium too high and the empty ones too low, so the real gap may be much wider than r²SCAN's, as it was by 1.5 to 2 eV in our tests of three dioxides.", "With spin–orbit coupling a gap in r²SCAN+rVV10 is usually too narrow, so it needn't be nearer the real one than the gap without.", "r²SCAN+rVV10 can choose the wrong magnetic order, or give one to a crystal that really has none."], "caution": "Some of these results are doubtful; see the notes after them.", "values": {"electron_mass_mₑ": 16, "electron_masses_by_direction_mₑ": {"at 3° from [1−1−1]": 9.1, "along [1−11]": 14, "at 17° from [110]": "over 50"}, "electron_mass_within_layers_mₑ": 20, "electron_density_of_states_mass_mₑ": 8.6, "effective_density_of_conduction_states_at_300_K_per_cm3": 6.3e+20, "distance_to_the_next_conduction_band_of_its_spin_eV": 0.01, "hole_mass_mₑ": 36, "hole_masses_by_direction_mₑ": {"at 13° from [1−1−1]": 24, "at 16° from [1−11]": 27, "at 16° from [110]": "over 50"}, "hole_mass_within_layers_mₑ": 46, "hole_density_of_states_mass_mₑ": 17, "effective_density_of_valence_states_at_300_K_per_cm3": 1.8e+21, "distance_to_the_next_valence_band_of_its_spin_eV": 0.0}, "structure": {"cell": {"a": 7.674, "b": 7.694, "c": 7.955, "alpha": 87.2, "beta": 64.36, "gamma": 59.27}, "sites": [["U", "2i", 0.1451, 0.1392, 0.4973], ["Se", "2i", 0.1614, 0.9388, 0.1845], ["Se", "2i", 0.1972, 0.7623, 0.6217], ["I", "2i", 0.2811, 0.4135, 0.242], ["I", "2i", 0.323, 0.1982, 0.759]], "relaxed_in": "r²SCAN+rVV10", "starting_structure": "a calculated one from the Alexandria database"}, "ground_state": {"method": "r²SCAN+rVV10", "program": "dft", "energy_above_hull_meV_per_atom": 0, "magnetic_order": "antiferromagnetic"}, "notes_on_the_results": {"notes": ["Electrons: 9.08 mₑ at 3° from [1−1−1], 14.2 along [1−11] and 100 at 17° from [110], with a harmonic mean of 15.8. Within the layers the mass runs from 11.9 mₑ at 6° from [1−10] to 60 at 6° from [110], with a harmonic mean of 19.9, or 19.3 with the heavier counted as 50. Their density-of-states mass, with all bands and valleys, is 8.60 mₑ. At the edge's own wavevector, the next band of its spin lies 0.18 eV higher. Among the states within 0.1 eV of the edge, that vertical distance falls to about 0.01 eV.", "Holes: 23.7 mₑ at 13° from [1−1−1], 27.0 at 16° from [1−11] and 310 at 16° from [110], with a harmonic mean of 36.4. Within the layers the mass runs from 26.6 mₑ along [1−10] to 160 along [110], with a harmonic mean of 45.7, or 34.7 with the heavier counted as 50. Their density-of-states mass, with all bands and valleys, is 17.1 mₑ. At the edge's own wavevector, the next band of its spin lies 0.05 eV lower. Among the states within 0.1 eV of the edge, that vertical distance falls to zero.", "The gap of these bands, 0.90 eV, is well under HSE06's, 2.16, so their edges may be other states than the real ones, or have other shapes.", "The magnetic cell is twice as large as the crystal's primitive cell. That folds the bands, so the next band can be the same one, brought from another wavevector.", "The remaining notes are on the crystal's structure and ground state.", "The ground state's band edges weren't searched for again with spin–orbit coupling, so its gap with that may be too wide."], "on_the_method": {"known_error": "We have no test on magnets or on bands as narrow as its electrons' and holes', whose masses depend strongly on the functional, and whose real carriers often hop as small polarons."}}, "run_times": {"this_property": ["r²SCAN+rVV10 single point with band energies, 5 runs (20 atoms, 72 k-points, spin-polarised): from 95 s (bands at 46 k-points) to 7.3 min (bands at 320 k-points) on 16 vCPUs (Intel Xeon), summing to 20 min.", "BoltzTraP2, band interpolation and Boltzmann transport (20 atoms, 20 bands, 149 irreducible k-points): 4 s on 4 vCPUs (Intel Xeon).", "Together these used 5.4 vCPU-hours."]}}